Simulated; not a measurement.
{"formula": "PbC4N6", "space_group": "Pnma", "property": "orbital make-up of the electronic states", "method": {"name": "r²SCAN, with Löwdin's projections of the states", "program": "our DFT code", "known_error": "In our tests on 61 crystals, our DFT code and VASP agreed within 0.05 eV on a centre and 1 point on a share nine times in ten, but another choice of orbitals often changes a share by 10 to 60% of itself, and typically moves a centre by 0.1 eV, or by 0.3 for an early metal's d and 0.7 for a metal's p."}, "notes": ["Our DFT code projects the states on free atoms' orbitals, made orthogonal by Löwdin's method, and our own script averages over energy, so counts and shares are approximate.", "A shell's centre is the mean energy of the middle 80% of its filled states, over all its element's atoms, and its marks are the means around their 10% and 90% points. Its count includes its share of the bonds, so a formally empty shell has one too.", "Energies are from the valence-band top, and states are counted down to −12 eV, or −17 for Pb 6s. A shell may have gaps between its marks, so its centre is a mean and needn't be a level. Weight in a distant band can pull a mark far out, and the centre too.", "The shares of the highest filled and the lowest empty state are means over any states that are degenerate with them. Those within 0.3 eV can differ, since a flatter band nearby can outweigh that state.", "The rest of the states lies in shells that aren't named, such as most elements' outer s, or in no orbital, as between the atoms.", "These states are calculated without spin–orbit coupling, which would split Pb 6p.", "The remaining notes are on the crystal's structure and ground state.", "The gap in r²SCAN is typically 20 to 30% too narrow, by our tests.", "With spin–orbit coupling a gap in r²SCAN is usually too narrow, so it needn't be nearer the real one than the gap without."], "caution": "Some of these results are doubtful; see the notes after them.", "values": {"filled_shells": {"Pb 6s": {"electrons_per_atom": 1.9, "centre_eV": -5.42, "lower_mark_eV": -8.0, "upper_mark_eV": -1.2}, "Pb 6p": {"electrons_per_atom": 0.9, "centre_eV": -4.44, "lower_mark_eV": -6.3, "upper_mark_eV": -1.4}, "C 2p": {"electrons_per_atom": 2.1, "centre_eV": -4.79, "lower_mark_eV": -10.2, "upper_mark_eV": -2.4}, "N 2p": {"electrons_per_atom": 3.8, "centre_eV": -3.54, "lower_mark_eV": -8.7, "upper_mark_eV": -0.6}}, "shares_within_0.3_eV_of_the_valence_band_top_percent": {"N 2p": 88, "Pb 6s": 7, "C 2p": 3, "Pb 6p": 1, "the rest": 2}, "shares_within_0.3_eV_of_the_conduction_band_bottom_percent": {"Pb 6p": 43, "C 2p": 36, "N 2p": 16, "the rest": 5}, "shares_of_the_highest_filled_state_percent": {"N 2p": 82, "Pb 6s": 12, "C 2p": 4, "the rest": 1}, "shares_of_the_lowest_empty_state_percent": {"Pb 6p": 40, "C 2p": 40, "N 2p": 16, "the rest": 4}}, "structure": {"cell": {"a": 13.624, "b": 3.956, "c": 12.115}, "sites": [["Pb", "4c", 0.2166, 0.25, 0.1183], ["C", "4c", 0.0165, 0.25, 0.887], ["C", "4c", 0.1543, 0.25, 0.4278], ["C", "4c", 0.1731, 0.25, 0.819], ["C", "4c", 0.4966, 0.25, 0.1381], ["N", "4c", 0.0912, 0.25, 0.3499], ["N", "4c", 0.1108, 0.25, 0.8981], ["N", "4c", 0.2199, 0.25, 0.491], ["N", "4c", 0.238, 0.25, 0.7551], ["N", "4c", 0.411, 0.25, 0.1382], ["N", "4c", 0.4306, 0.25, 0.6118]], "relaxed_in": "r²SCAN", "starting_structure": "a measured one from the Crystallography Open Database"}, "ground_state": {"method": "r²SCAN", "program": "our DFT code", "energy_above_hull_meV_per_atom": 301, "magnetic_order": "none"}, "notes_on_the_results": {"notes": ["What a shell has below the lowest energy that is counted, as in the 2s bands of N, O and F, is left out, so its count can be short. That limit may run through a band here, so the marks and centres of C 2p may depend on it."]}, "run_times": {"this_property": ["Our DFT code, r²SCAN single point with density of states (44 atoms, 63 k-points, 280-point k-mesh for the density of states): 51 s on 16 vCPUs (AMD EPYC)."]}}